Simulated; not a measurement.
{"formula": "Ag3NbS4", "space_group": "P-43m", "property": "self-trapping of a carrier as a small polaron", "of": {"carrier": "electron"}, "method": {"name": "r²SCAN+rVV10 supercell at one k-point, searched from several distortions in PBEsol, with the carrier's self-interaction avoided by taking its energy from an orbital of the distorted, neutral cell and its forces from a run with a twentieth of it", "program": "VASP 6.6.1, with our DFT code for the permittivities", "known_error": "In 34 cases in oxides and halides, of which only three were free holes, it agreed with measurement on whether a carrier traps itself."}, "notes": ["A starting distortion around a single atom was calculated for Nb and Ag, and for no other element.", "The remaining notes are on the crystal's structure and ground state.", "r²SCAN+rVV10 puts Cu's and Ag's filled d levels too high, so such a compound's gap is typically 0.6 to 1.1 eV too narrow, and can close."], "values": {"trapping_energy_eV": 0.0}, "structure": {"cell": {"a": 5.988}, "sites": [["Ag", "3c", 0, 0.5, 0.5], ["Nb", "1b", 0.5, 0.5, 0.5], ["S", "4e", 0.2741, 0.2741, 0.2741]], "relaxed_in": "r²SCAN+rVV10", "starting_structure": "a calculated one, made by putting other elements into a structure from the Materials Project or the Crystallography Open Database and relaxing it with the learned potential PET-OMat"}, "ground_state": {"method": "r²SCAN+rVV10", "program": "our DFT code", "energy_above_hull_meV_per_atom": 41, "magnetic_order": "none"}, "notes_on_the_results": {"notes": ["The supercell has 48 atoms, and its images lie 10.4 Å apart. In that cell, at one mean-value k-point, away from Γ, VASP relaxed two starting distortions with PBEsol, in which none bound the electron, and then the likeliest of them with r²SCAN+rVV10. In r²SCAN+rVV10, at that k-point, the undistorted cell's lowest empty orbital is 68% on Nb, 18% on Ag and 14% on S, counting only what lies within spheres about the atoms, which would miss much of it if it is s-like.", "No self-trapped electron was found. From the likeliest starting structure it spread too far to count as localised in both functionals, even when the forces that it exerts on the atoms were artificially increased. So the trapping energy is given as 0. A large polaron, wider than the cell, isn't ruled out."]}, "run_times": {"this_property": ["Our DFT code, r²SCAN single point, 2 runs (8 atoms): 8 s (54 k-points) and 12 s (256 k-points) on 4 vCPUs (AMD EPYC).", "Our DFT code, r²SCAN single point with band energies, 2 runs (8 atoms, 54 k-points): 11 s (bands at 19 k-points) and 13 s (bands at 13 k-points) on 4 vCPUs (AMD EPYC).", "Our DFT code, r²SCAN DFPT Γ-point phonons, permittivity and Born charges with their ground state (8 atoms, 5×5×5 k-mesh, further k-points of its own for the field's response): 26 s on 16 vCPUs (AMD EPYC).", "pydefect, finite-size charge corrections, 2 runs: 2 to 3 s each on 4 vCPUs (AMD EPYC)."]}}